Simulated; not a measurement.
{"formula": "CsLa3F10", "space_group": "Fm-3m", "property": "spin–orbit splittings at the band edges", "method": {"name": "r²SCAN with spin–orbit coupling", "program": "dft", "known_error": "In our tests on 11 semiconductors with no atom heavier than tellurium, r²SCAN's split-off energies were typically 5% under the measured ones (in Carrier and Wei, arXiv:cond-mat/0403409), while its gaps are usually too narrow, and its spin splittings have had only one test against measurement (Sakano et al., arXiv:1205.3005)."}, "notes": ["The bands, and so the gap, were made self-consistent with spin–orbit coupling, with no atom moved.", "The crystal has an inversion, which with time reversal keeps every level twofold, so no band's spins are split.", "The remaining notes are on the crystal's structure and ground state.", "The gap of a halide in r²SCAN is typically 25 to 35% too narrow, by our tests."], "values": {"r²SCAN_gap_without_the_coupling_eV": 7.13, "r²SCAN_gap_with_the_coupling_eV": 7.11, "valence_top_at": "Γ", "conduction_bottom_at": "Γ", "valence_spin_splitting_meV": 0, "valence_spin_splitting_coefficient_α_eV_Å": 0, "conduction_spin_splitting_meV": 0, "conduction_spin_splitting_coefficient_α_eV_Å": 0}, "structure": {"cell": {"a": 12.403}, "sites": [["Cs", "8c", 0.25, 0.25, 0.25], ["La", "24e", 0.2602, 0, 0], ["F", "32f", 0.3903, 0.3903, 0.3903], ["F", "48h", 0, 0.1652, 0.1652]], "relaxed_in": "r²SCAN", "starting_structure": "a calculated one from the Alexandria database"}, "ground_state": {"method": "r²SCAN", "program": "dft", "energy_above_hull_meV_per_atom": 12, "magnetic_order": "none"}, "notes_on_the_results": {"notes": ["Without the coupling, neither edge is a threefold level that lies clear of the other bands, so no split-off energy is given."]}, "run_times": {"this_property": ["r²SCAN+SOC single point with band energies (28 atoms, 3×3×3 k-mesh, with a search for the band edges over many further k-points): 30 s on 16 vCPUs (Intel Xeon)."]}}